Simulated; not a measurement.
{"formula": "Cd2Ge7O16", "space_group": "P-4b2", "property": "relaxed structure and formation energy", "method": {"name": "r²SCAN", "program": "dft", "known_error": "On oxides and halides in our tests, it missed measured formation enthalpies by 0.07 eV per atom and volumes by 1% on average. Its competing phases and elements may have used any of our builds. Put on one zero, their energies agreed within 0.13 meV per atom in nine of ten, but about one magnetic run in fifty ended in another state."}, "notes": ["A learned potential took the relaxation's first steps, and DFT finished it. No distortion of lower symmetry was looked for, except any that an order of spins or orbitals brings, so the crystal may be unstable against one.", "The hull is built from a list of measured and predicted phases of these elements, in the same method. Most of those were relaxed by a learned potential and then loosely by DFT, which in a few left the potential's cell as it was.", "A label such as Ge1 counts that element's sites, in the structure's order.", "The formation energy is relative to hcp Cd, diamond Ge and O₂ molecules.", "Our list of phases has no other structure of this formula, so none was compared.", "The gap in r²SCAN is typically 20 to 30% too narrow, by our tests."], "structure": {"cell": {"a": 11.297, "c": 4.648}, "sites": [["Cd", "4g", 0.1636, 0.6636, 0], ["Ge", "2d", 0, 0.5, 0.5], ["Ge", "4g", 0.3648, 0.8648, 0], ["Ge", "8i", 0.0692, 0.1855, 0.4903], ["O", "8i", 0.0007, 0.3818, 0.2513], ["O", "8i", 0.03, 0.2805, 0.7729], ["O", "8i", 0.0649, 0.8611, 0.3337], ["O", "8i", 0.1735, 0.2322, 0.2295]], "relaxed_in": "r²SCAN", "before_relaxation": {"source": "a calculated one from the Materials Project", "space_group": "P-4b2", "cell": {"a": 11.311, "c": 4.656}, "sites": [["Cd", "4g", 0.1638, 0.6638, 0], ["Ge", "2d", 0, 0.5, 0.5], ["Ge", "4g", 0.3649, 0.8649, 0], ["Ge", "8i", 0.0688, 0.1858, 0.4899], ["O", "8i", 0.0009, 0.3817, 0.2518], ["O", "8i", 0.0296, 0.2807, 0.7732], ["O", "8i", 0.0652, 0.8612, 0.3335], ["O", "8i", 0.1735, 0.2324, 0.2297]]}}, "values": {"formation_energy_eV_per_atom": -1.738, "energy_above_hull_meV_per_atom": 12, "cohesive_energy_eV_per_atom": 4.73, "band_gap_eV": 3.12, "gap_is_direct": false, "least_direct_gap_eV": 3.19, "density_g_per_cm3": 5.54, "volume_Å3_per_atom": 11.86, "magnetic_order": "none", "dimensions_of_bonding": 3, "is_polar": false, "nearest_neighbours_Å": {"Ge–O": 1.75, "Cd–O": 2.25}, "neighbours": {"Cd": "8 O (6 at 2.25 to 2.51 and 2 at 2.94 Å)", "Ge1 and Ge3": "4 O at 1.75 to 1.77 Å [GeO₄ tetrahedron, angles 98 to 120°]", "Ge2": "6 O (2 at 1.85, 2 at 1.89 and 2 at 1.93 Å) [GeO₆ octahedron, angles 84 to 102°]", "O1, O2 and O4": "2 Ge at 1.75 to 1.93 Å (118 to 125° apart) and 1 Cd at 2.25 to 2.51 Å", "O3": "2 Ge at 1.76 and 1.77 Å (127° apart) and 1 Cd at 2.94 Å"}, "shortest_distances_of_other_pairs_Å": {"Ge–Ge": 3.14, "Cd–Ge": 3.21}, "lowest_mixture_of_other_formulas": [{"formula": "Cd2Ge3O8", "space_group": "C2/m", "share_of_atoms": 0.52, "formation_energy_eV_per_atom": -1.687, "structure_is_from": "Alexandria"}, {"formula": "GeO2", "space_group": "P4_2/mnm", "share_of_atoms": 0.48, "formation_energy_eV_per_atom": -1.818, "structure_is_from": "the Materials Project"}], "energy_above_that_mixture_meV_per_atom": 12}, "measured": ["Measured: density 5.6 g/cm³.", "Measured: volume 11.85 Å³/atom (diffraction)."], "notes_on_the_results": {"notes": ["Through its 8 O, Cd shares edges with 3 Ge, and corners with 10 Ge. Through their 4 O, Ge1 and Ge3 each share corners with 4 Cd and 4 Ge (Ge–O–Ge 118 to 127°). Through its 6 O, Ge2 shares edges with 3 Cd, and corners with 6 Ge (Ge–O–Ge 118 to 125°).", "The relaxed crystal is itself among the listed phases, one from the Materials Project, and the Materials Project or the COD lists a sample in its space group.", "No moments survive from a start with parallel spins.", "The band gap is indirect, from a point near k = (0.5, 0.5, 0.31) to Γ. The least direct gap lies at Γ. Here k is in the reciprocal axes of the conventional cell."]}, "run_times": {"relaxation_and_ground_state": ["The learned potential PET-MAD, first guess at the structure, which DFT may not use (50 atoms): 23 s on 4 vCPUs (AMD EPYC).", "r²SCAN single point, 2 runs (50 atoms): 62 s (72 k-points) and 2.4 min (16 k-points, spin-polarised) on 4 vCPUs.", "r²SCAN relaxation (50 atoms, 16 k-points, 4 steps): 25 s on 16 vCPUs (Intel Xeon).", "r²SCAN single point with band energies, 2 runs (50 atoms, 16 k-points): 18 s (bands at 8 k-points) and 32 s (bands at 37 k-points) on 16 vCPUs (AMD EPYC).", "Together these used 35 vCPU-minutes."]}}